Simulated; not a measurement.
{"formula": "AgAlTe2", "space_group": "I-42d", "property": "point defect", "of": {"defect": "Sb on Te's site"}, "method": {"name": "r²SCAN+rVV10 supercell at one k-point, searched from several starting structures in PBEsol, corrected for its size, and set against HSE06's band edges", "program": "VASP 6.6.1, with our DFT code for the band edges and the permittivity, and pydefect 0.10.1 for the correction", "known_error": "Twenty-four acceptors' levels were 0.26 eV from measured ones on average, and mostly too deep; formation energies were 0.5 eV off for Schottky and Frenkel pairs, nearly all in halides, and a like calculation of neutral oxygen vacancies was 0.8 eV off."}, "notes": ["Charges from +3 to −1 were calculated, in a supercell of 48 atoms whose images lie 11.7 Å apart. There, at one mean-value k-point, away from Γ, VASP relaxed twelve defect structures with PBEsol, and then, with r²SCAN+rVV10, the best at each charge that the defect held. A relaxation stops, often at its first step in the second functional, once it is predicted to gain under 4 meV more in the first or 8 meV in the second, and that gain is counted. One that runs out of steps may have up to 50 meV left. The size correction (after Kumagai and Oba) uses a static permittivity of 9.3 to 9.4 by axis.", "The remaining notes are on the crystal's structure and ground state.", "r²SCAN+rVV10 puts Cu's and Ag's filled d levels too high, so such a compound's gap is typically 0.6 to 1.1 eV too narrow, and can close.", "With spin–orbit coupling a gap in r²SCAN+rVV10 is usually too narrow, so it needn't be nearer the real one than the gap without."], "caution": "Some of these results are doubtful; see the notes after them.", "structure": {"cell": {"a": 6.344, "c": 12.019}, "sites": [["Ag", "4a", 0, 0, 0], ["Al", "4b", 0, 0, 0.5], ["Te", "8d", 0.2706, 0.25, 0.125]], "relaxed_in": "r²SCAN+rVV10", "starting_structure": "a measured one from the Crystallography Open Database"}, "values": {"host_band_gap_eV": 2.12, "stable_charges": [0, -1], "transition_levels": [{"charges": "0/-1", "above_valence_band_eV": 0.74, "below_conduction_band_eV": 1.38}], "formation_energy_with_fermi_level_at_valence_band_top_eV": {"+2": 1.69, "+1": 1.16, "0": 0.94, "-1": 1.68}, "formation_energy_with_fermi_level_in_mid_gap_eV": 0.62, "growth_for_these_energies": {"favours_the_defect": "most", "chemical_potentials_from_elements_at_0_K_eV": {"Sb": 0.0, "Te": -0.56}, "in_equilibrium_with": ["elemental Ag", "elemental Sb", "solid Al₂Te₃ from the Materials Project"]}, "unpaired_electrons": {"0": 1, "-1": 0}, "capture_of_a_carrier": {"charge_before": 0, "captures": "electron", "zero_phonon_line_eV": 1.38, "relaxation_energy_eV": 0.13, "mean_phonon_energy_meV": null, "huang_rhys_factor": null, "classical_barrier_to_nonradiative_capture_eV": null, "emission_peak_if_radiative_eV": 1.25, "emission_width_at_300_K_eV": 0.19}}, "ground_state": {"method": "r²SCAN+rVV10", "program": "our DFT code", "energy_above_hull_meV_per_atom": 0, "magnetic_order": "none"}, "notes_on_the_results": {"notes": ["Aligned by the mean electrostatic potential, HSE06's valence-band top lies 0.31 eV below r²SCAN+rVV10's, and its conduction-band bottom 0.10 eV above r²SCAN+rVV10's, whose gap is 1.70 eV with the supercell's settings. These values leave out spin–orbit coupling, which narrows the ground state's gap by 0.16 eV. Unless it is said below, a deep level stays put while those edges move, so its depth changes by that edge's shift.", "No positive state was found to be stable in the gap (though the crossing (+1/0) lies only 0.22 eV inside the valence band).", "At a charge of −1, it has 2 Al at 2.57 Å and 2 Ag at 2.69 Å, where Te had 2 Al at 2.62 Å and 2 Ag at 2.78 Å. At a charge of 0, with one unpaired electron and 36% of the atoms' spin on one Sb, it has 2 Al at 2.62 Å and 2 Ag at 2.73 Å, where Te had 2 Al at 2.62 Å and 2 Ag at 2.78 Å.", "At a charge of 0 the defect can capture an electron from the conduction-band bottom, which frees 1.38 eV. The atoms then move, by 1.8 amu^½ Å in mass-weighted distance, and give 0.13 eV to phonons, so the emission peaks at 1.25 eV. Of that relaxation, 0.05 eV is the correction for the cell's size, mostly for the ions' polarisation beyond it. The motion and its forces are only those within the cell. They relax too little within the cell for the phonons' energy to be told from noise, but by a classical estimate the band is 0.19 eV wide at half its height at 300 K. As it came, that energy is 29 meV, for a Huang–Rhys factor of 4.4, which is only for information. The two states' parabolas cross 3.1 eV up, which is the classical barrier to capture without light. Any error in HSE06's gap passes into these energies. With so little relaxation the barrier can't be told from noise either. In our tests in GaN, this method's emission peaks were 0.15 to 0.9 eV too low.", "With the Fermi level at the valence-band top, the formation energy is 2.77 eV at a charge of +3. By these runs that charge is never stable, and in a larger cell the defect may not keep it.", "With the Fermi level less than 0.43 eV below the conduction-band bottom its energy is below zero, so it would form until it had pushed the Fermi level back.", "At a charge of +2 and +1, where it isn't stable, the last carriers may be the band's own, which only so small a cell holds near the defect. Only the nearest neighbours are listed, so longer bonds may be left out."]}, "run_times": {"this_property": ["Our DFT code, r²SCAN single point, 2 runs (8 atoms): 4 s (36 k-points) and 7 s (147 k-points) on 4 vCPUs (AMD EPYC).", "Our DFT code, r²SCAN single point with band energies, 3 runs (8 atoms): from 6 s (36 k-points, bands at 3 k-points) to 15 s (36 k-points, bands at 49 k-points) on 4 vCPUs (AMD EPYC), summing to 27 s.", "Our DFT code, HSE06 single point with band energies (8 atoms, 75 k-points, bands at 4 k-points): 1.8 min on 16 vCPUs (AMD EPYC).", "Our DFT code, r²SCAN DFPT Γ-point phonons, permittivity and Born charges with their ground state (8 atoms, 75 k-points, 6×6×6 k-mesh for the density and further k-points of its own for the field's response): 60 s on 16 vCPUs (AMD EPYC).", "pydefect, finite-size charge corrections, 21 runs: 2 to 3 s each on 4 vCPUs (Intel Xeon), summing to 44 s.", "Its runs, timed or not, include those on the perfect crystal, and any on an element, but not those behind its hull of competing phases."]}}